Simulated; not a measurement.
{"formula": "Zr5NiSb3", "space_group": "P6_3/mcm", "property": "surface energy and work function", "of": {"face": "(0 0 0 1)", "terminations": ["Zr (out of Zr2Ni), with Zr3Sb3 at 1.45 Å beneath it as cut", "ZrNi (out of Zr2Ni), with Zr3Sb3 at 1.45 Å beneath it as cut"]}, "method": {"name": "r²SCAN on a slab", "program": "dft", "known_error": "In our r²SCAN tests, work functions were 0.2 eV too low on average and up to 0.7 (37 faces of 16 crystals), and five elements' mean surface energies within 21% of measurement; compounds' are untested."}, "notes": ["The slab has no spin, so any moment that Ni would take up at the face is left out.", "The surface stress is rough: in our test on one face of a metal, it went from 0.8 to 1.9 N/m with the mesh and the thickness.", "The cut shares one plane's atoms unevenly between the two sides, and a face that ends in a whole plane can have very different values.", "The cut breaks 21.8 Zr–Zr (2.89 to 3.63 Å), 18.7 Zr–Sb (3.03 to 3.11 Å), 4.7 Zr–Ni (2.63 Å) and 1.6 Ni–Ni (2.89 Å) bonds per nm², for the two new faces together.", "The slab's two sides differ, so its energy and stress are their means, and any pair of numbers is in the order of the terminations.", "The slab is bare and stoichiometric. A learned potential (PET-OMat) chose its cut and starting positions, from which r²SCAN relaxed it, with its middle held. A reconstruction may have been missed, and no other thickness was tried.", "The values leave out spin–orbit coupling."], "structure": {"cell": {"a": 8.613, "c": 5.785}, "sites": [["Zr", "4d", "1/3", "2/3", 0], ["Zr", "6g", 0.2553, 0, 0.25], ["Ni", "2b", 0, 0, 0], ["Sb", "6g", 0.6115, 0, 0.25]], "relaxed_in": "r²SCAN", "starting_structure": "a calculated one from the Materials Project", "slab": {"atoms": 36, "thickness_A": 11.6, "surface_cell": {"a": 8.61, "b": 8.61, "gamma": 120.0}}}, "values": {"mean_surface_energy_J_per_m2": 1.43, "work_function_eV": [3.17, 3.43], "mean_tensile_surface_stress_averaged_over_directions_N_per_m": 1.8, "outer_atoms_move_out_from_slab_middle_A": [{"Zr": -0.15}, {"Zr": -0.14, "Ni": -0.44}]}, "ground_state": {"method": "r²SCAN", "program": "dft", "energy_above_hull_meV_per_atom": 0, "magnetic_order": "none"}, "notes_on_the_results": {"notes": ["Another cut of this face gives 1.41 J/m², as the mean of its two sides.", "Another cut of this face gives 1.42 J/m²."]}, "run_times": {"this_property": ["The learned potential PET-OMat, first guess at the structure, which DFT may not use (18 atoms): 14 s on 4 vCPUs (AMD EPYC).", "The learned potential PET-OMat, screening and relaxations of candidate slabs, 3 runs (at most 112 atoms): from 55 s (1 face) to 4.1 min (12 faces) on 16 vCPUs (AMD EPYC), summing to 6.3 min.", "r²SCAN relaxation in a fixed cell (36 atoms, 35 k-points, cell with vacuum, 4 steps): 92 s on 4 vCPUs (Intel Xeon 6975P-C).", "r²SCAN relaxation in a fixed cell, 2 runs (cell with vacuum): 6 s (54 atoms, 21 k-points, 6 steps) and 10 s (72 atoms, 15 k-points, 8 steps) on one H100 GPU.", "r²SCAN single point, 3 runs (cell with vacuum): from 35 s (36 atoms, 70 k-points) to 2.8 min (72 atoms, 28 k-points) on 16 vCPUs (AMD EPYC), summing to 5.0 min.", "r²SCAN single point, 2 runs (18 atoms): 5.2 min (630 k-points) and 7.7 min (640 k-points) on 4 vCPUs.", "r²SCAN single point (36 atoms, 336 k-points): 5 s on one H100 GPU.", "r²SCAN relaxation in a fixed cell, 2 runs (36 atoms, 25 k-points, cell with vacuum): 51 s (6 steps) and 72 s (7 steps) on 16 vCPUs (AMD EPYC).", "r²SCAN single point, 3 runs: from 21 s (18 atoms, 588 k-points) to 46 s (36 atoms, 49 k-points, cell with vacuum) on 16 vCPUs (AMD EPYC), summing to 1.9 min.", "Together these used 5.0 vCPU-hours and 20 s of an H100.", "These runs were for 5 cuts of its faces together."]}}